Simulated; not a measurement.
{"formula": "Te4O9", "space_group": "R-3", "property": "point defect", "of": {"defect": "Cl on O's site", "site": ["O", "18f", 0.0328, 0.1795, 0.9004]}, "method": {"name": "r²SCAN+rVV10 supercell at one k-point, searched from several starting structures in PBEsol, corrected for its size, and set against HSE06's band edges", "program": "VASP 6.6.1, with our DFT code for the band edges and the permittivity, and pydefect 0.10.1 for the correction", "known_error": "Twenty donors' levels were 0.15 eV from measured ones on average, but the seven deeper than 0.1 eV were 0.4 off and the worst 1.4; formation energies were 0.5 eV off for Schottky and Frenkel pairs, nearly all in halides, and a like calculation of neutral oxygen vacancies was 0.8 eV off."}, "notes": ["The remaining notes are on the crystal's structure and ground state.", "The gap in r²SCAN+rVV10 is typically 20 to 30% too narrow, by our tests."], "caution": "Some of these results are doubtful; see the notes after them.", "structure": {"cell": {"a": 9.327, "c": 14.463}, "sites": [["Te", "6c", 0, 0, 0.1817], ["Te", "18f", 0.0214, 0.2847, 0.5808], ["O", "18f", 0.0187, 0.1736, 0.2593], ["O", "18f", 0.0303, 0.7713, 0.5461], ["O", "18f", 0.0328, 0.1795, 0.9004]], "relaxed_in": "r²SCAN+rVV10", "starting_structure": "a measured one from the Crystallography Open Database"}, "values": {"host_band_gap_eV": 3.57, "stable_charges": [1, -1], "transition_levels": [{"charges": "+1/-1", "above_valence_band_eV": 2.56, "below_conduction_band_eV": 1.01}], "formation_energy_with_fermi_level_at_valence_band_top_eV": {"+1": 0.1, "0": 2.79, "-1": 5.22}, "formation_energy_with_fermi_level_in_mid_gap_eV": 1.88, "growth_for_these_energies": {"chemical_potentials_from_elements_at_0_K_eV": {"Cl": -1.2, "O": -0.81}, "in_equilibrium_with": ["Cl₂ gas at 1000 K and 1 bar", "solid TeO₂ from the Materials Project"]}, "capture_of_a_carrier": {"charge_before": -1, "captures": "hole", "zero_phonon_line_eV": 2.43, "relaxation_energy_eV": 0.87, "mean_phonon_energy_meV": 62, "huang_rhys_factor": 13.9, "classical_barrier_to_nonradiative_capture_eV": 0.71, "emission_peak_if_radiative_eV": 1.57, "emission_width_at_300_K_eV": 0.6}}, "ground_state": {"method": "r²SCAN+rVV10", "program": "our DFT code", "energy_above_hull_meV_per_atom": 0, "magnetic_order": "none"}, "notes_on_the_results": {"notes": ["Charges from +1 to −1 were calculated, in a supercell of 104 atoms whose images lie 11.8 Å apart. There, at one mean-value k-point, away from Γ, VASP relaxed eleven defect structures with PBEsol, and then, with r²SCAN+rVV10, the best at each charge that the defect held. A relaxation stops, often at its first step in the second functional, once it is predicted to gain under 4 meV more in the first or 8 meV in the second, and that gain is counted. One that runs out of steps may have up to 50 meV left. The size correction (after Kumagai and Oba) uses a static permittivity of 7 to 22 by axis. Of three sites it is on the one that is lowest at a charge of +1, by 0.18 and 0.26 eV in PBEsol. Its other charges were started only there, and on another site its levels may differ.", "Aligned by the mean electrostatic potential, HSE06's valence-band top lies 0.53 eV below r²SCAN+rVV10's, and its conduction-band bottom 0.28 eV above r²SCAN+rVV10's, whose gap is 2.76 eV with the supercell's settings. These values leave out spin–orbit coupling, which hardly changes the ground state's gap. Unless it is said below, a deep level stays put while those edges move, so its depth changes by that edge's shift.", "The level (+1/−1) takes more than one electron at once (negative U), and there the charge 0 lies 0.13 eV higher.", "At a charge of +1, it has 2 Te at 2.47 to 2.53 Å and 5 O at 2.81 to 3.01 Å, where O had 2 Te at 1.92 to 1.95 Å and 3 O at 2.67 to 2.73 Å, and lies 0.5 Å off the site. At a charge of −1, it has 2 Te at 2.37 to 2.81 Å and 3 O at 2.75 to 2.87 Å, where O had 2 Te at 1.92 to 1.95 Å and 1 O at 2.73 Å, and lies 0.8 Å off the site.", "By these energies the crystal can't form from O₂ at 1000 K and 1 bar (−1.10 eV for O), so the growth that needs the least of that gas is taken, whether or not it is the best.", "At a charge of −1 the defect can capture a hole from the valence-band top, which frees 2.43 eV. The atoms then move, by 2.7 amu^½ Å in mass-weighted distance, and give 0.87 eV to phonons, so the emission peaks at 1.57 eV. Of that relaxation, 0.23 eV is the correction for the cell's size, mostly for the ions' polarisation beyond it. The motion and its forces are only those within the cell. By the forces that set off that motion, the phonons' mean energy is 62 meV, and so the Huang–Rhys factor is 14. That makes the band 0.55 eV wide at half its height in the cold, and 0.60 eV at 300 K. The two states' parabolas cross 0.71 eV up, which is the classical barrier to capture without light. Any error in HSE06's gap passes into these energies. This capture is at the level (0/−1), 2.43 eV above the valence-band top and 1.14 eV below the conduction-band bottom. That isn't among the levels above, since the state at a charge of 0 misses being stable by 0.13 eV where it comes nearest. In that state, with one unpaired electron and 50% of the atoms' spin on one Te and two O, it has 2 Te at 2.41 to 2.67 Å and 2 O at 2.77 to 2.88 Å, where O had 2 Te at 1.92 to 1.95 Å and 1 O at 2.73 Å, and lies 0.6 Å off the site. Stiff modes rule the phonons' mean energy, so the Huang–Rhys factor is a lower bound. The hole is taken from its band's edge, though by this method it first traps itself in this crystal, by 0.37 eV, which would lower the zero-phonon line by as much. In our tests in GaN, this method's emission peaks were 0.15 to 0.9 eV too low.", "Only the nearest neighbours are listed, so longer bonds may be left out. HSE06 often makes so wide a gap too narrow, by a few tenths of an eV or, in the widest, by over 2 eV, so levels may lie further from one edge or both than is given, and one just inside the true gap may be missed. The edges' error also passes into the formation energies of charged states, and of those with a shallow or localised carrier."]}, "run_times": {"this_property": ["Our DFT code, r²SCAN single point (26 atoms, 32 k-points): 16 s on 4 vCPUs (Intel Xeon).", "Our DFT code, r²SCAN single point (26 atoms, 5×5×5 k-mesh): 8 s on 16 vCPUs (Intel Xeon).", "Our DFT code, r²SCAN single point with band energies, 3 runs (26 atoms, 32 k-points): from 12 s (bands at 15 k-points) to 16 s (bands at 48 k-points) on 16 vCPUs (AMD EPYC), summing to 43 s.", "Our DFT code, r²SCAN single point with band energies (26 atoms, 50 k-points, bands at 4 k-points): 10 s on 4 vCPUs (AMD EPYC).", "Our DFT code, HSE06 single point with band energies (26 atoms, 32 k-points, bands at 1 k-point): 55 s on 16 vCPUs (AMD EPYC).", "Our DFT code, r²SCAN DFPT Γ-point phonons, permittivity and Born charges with their ground state (26 atoms, 50 k-points, 72-point k-mesh for the field's response in a reduced basis): 12 min on 16 vCPUs (AMD EPYC).", "pydefect, finite-size charge corrections, 11 runs: 2 to 3 s each on 4 vCPUs (Intel Xeon), summing to 25 s.", "Its runs, timed or not, include those on the perfect crystal, and any on an element, but not those behind its hull of competing phases."]}}